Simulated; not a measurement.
{"formula": "SrLaNi2Ge4", "space_group": "Amm2", "property": "plasma frequency and Fermi velocity", "method": {"name": "r²SCAN", "program": "The DFT code and BoltzTraP2 26.3.1", "known_error": "In our tests on 28 metals, its plasma frequencies missed the measured ones by 13% in the median and were mostly too high, most of all in the magnets Fe and FeSn, at 1.7 and 2.6 times the measured."}, "notes": ["BoltzTraP2 interpolated the bands from 572 irreducible k-points. The sums over the Fermi surface are at 300 K, without spin–orbit coupling. The plasma frequency is Drude's, unscreened. All electrons are taken to have one mean free path λ, which isn't calculated. Correlations that make electrons heavier are left out."], "values": {"plasma_frequency_eV": 4.34, "rms_fermi_velocity_1e5_m_per_s": 5.75, "resistivity_times_mean_free_path_1e-16_ohm_m2": 15.4, "lowest_plasma_frequency_eV": 3.09, "highest_plasma_frequency_eV": 5.07, "resistivity_times_mean_free_path_along_best_axis_1e-16_ohm_m2": 11.1, "resistivity_times_mean_free_path_along_worst_axis_1e-16_ohm_m2": 31.0}, "structure": {"cell": {"a": 4.209, "b": 4.35, "c": 17.049}, "sites": [["Sr", "2a", 0, 0, 0], ["La", "2b", 0.5, 0, 0.2172], ["Ni", "2a", 0, 0, 0.7883], ["Ni", "2b", 0.5, 0, 0.4233], ["Ge", "2a", 0, 0, 0.3576], ["Ge", "2a", 0, 0, 0.6507], ["Ge", "2b", 0.5, 0, 0.5641], ["Ge", "2b", 0.5, 0, 0.8566]], "relaxed_in": "r²SCAN", "starting_structure": "a calculated one from the Open Quantum Materials Database"}, "ground_state": {"method": "r²SCAN", "program": "dft", "energy_above_hull_meV_per_atom": 1, "magnetic_order": "none"}, "notes_on_the_results": {"notes": ["The plasma frequency is 5.07 eV along a, 4.62 along b and 3.09 along c, with a root mean square of 4.34. On their own k-mesh, these sums have 0.43 states per eV and atom at the Fermi level.", "The resistivity times λ is 11.1 × 10⁻¹⁶ Ω m² along a, 13.8 along b and 31.0 along c, with a harmonic mean of 15.4."]}, "run_times": {"this_property": ["r²SCAN single point with band energies (8 atoms, 270 k-points, bands at 88 k-points): 44 s on 4 vCPUs (AMD EPYC).", "r²SCAN single point with band energies, 4 runs (8 atoms, 270 k-points): from 13 s (bands at 238 k-points) to 26 s (bands at 320 k-points) on 16 vCPUs (AMD EPYC), summing to 81 s.", "BoltzTraP2, band interpolation and Boltzmann transport, 3 runs (8 atoms, 4 bands): from 4 s (88 irreducible k-points) to 5 s (572 irreducible k-points) on 4 vCPUs (AMD EPYC), summing to 13 s.", "Together these used 25 vCPU-minutes."]}}